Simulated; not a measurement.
{"formula": "KAgCrO4", "space_group": "P2_1/m", "property": "relaxed structure and formation energy", "method": {"name": "r²SCAN", "program": "dft", "known_error": "On oxides and halides in our tests, it missed measured formation enthalpies by 0.07 eV per atom and volumes by 1% on average. Its competing phases and elements may have used any of our builds. Put on one zero, their energies agreed within 0.13 meV per atom in nine of ten, but about one magnetic run in fifty ended in another state."}, "notes": ["A learned potential took the relaxation's first steps, and DFT finished it. No distortion of lower symmetry was looked for, except any that an order of spins or orbitals brings, so the crystal may be unstable against one.", "The hull is built from a list of measured and predicted phases of these elements, in the same method. Most of those were relaxed by a learned potential and then loosely by DFT, which in a few left the potential's cell as it was.", "In our tests the cohesive energies of 22 transition metals missed by 0.4 eV per atom on average, and a compound carries its elements' errors in proportion.", "A label such as O1 counts that element's sites, in the structure's order.", "The formation energy is relative to bcc K, fcc Ag, antiferromagnetic bcc Cr and O₂ molecules.", "Our list of phases has no other structure of this formula, so none was compared.", "The gap in r²SCAN is typically 20 to 30% too narrow, by our tests."], "structure": {"cell": {"a": 5.695, "b": 6.165, "c": 7.09, "beta": 111.92}, "sites": [["K", "2e", 0.1992, 0.25, 0.4595], ["Ag", "2e", 0.4254, 0.25, 0.0501], ["Cr", "2e", 0.7814, 0.25, 0.8381], ["O", "2e", 0.0415, 0.25, 0.787], ["O", "2e", 0.8461, 0.25, 0.0844], ["O", "4f", 0.3909, 0.5335, 0.2623]], "relaxed_in": "r²SCAN", "before_relaxation": {"source": "a calculated one from the Alexandria database", "space_group": "P2_1/m", "cell": {"a": 5.886, "b": 6.472, "c": 6.969, "beta": 110.92}, "sites": [["K", "2e", 0.2141, 0.25, 0.474], ["Ag", "2e", 0.4284, 0.25, 0.0655], ["Cr", "2e", 0.7884, 0.25, 0.8516], ["O", "2e", 0.0522, 0.25, 0.8111], ["O", "2e", 0.8337, 0.25, 0.103], ["O", "4f", 0.3744, 0.5401, 0.2579]]}}, "values": {"formation_energy_eV_per_atom": -1.621, "energy_above_hull_meV_per_atom": 41, "cohesive_energy_eV_per_atom": 4.27, "band_gap_eV": 1.94, "gap_is_direct": false, "least_direct_gap_eV": 2.19, "density_g_per_cm3": 3.78, "volume_Å3_per_atom": 16.49, "magnetic_order": "none", "dimensions_of_bonding": 3, "is_polar": false, "nearest_neighbours_Å": {"Cr–O": 1.64, "Ag–O": 2.28, "K–O": 2.67}, "neighbours": {"K": "6 O at 2.67 to 2.79 Å [2 more O at 3.56 Å]", "Ag": "4 O (1 at 2.28, 1 at 2.32 and 2 at 2.36 Å) [AgO₄, with angles of 95, 104, 105 and 136°]", "Cr": "4 O (1 at 1.64 and 3 at 1.65 Å) [CrO₄ tetrahedron]", "O1": "1 Cr at 1.65 Å, 1 Ag at 2.28 Å (Cr–O–Ag 119°) and 1 K at 2.79 Å", "O2": "1 Cr at 1.64 Å, 1 Ag at 2.32 Å (Cr–O–Ag 94°) and 1 K at 2.67 Å", "O3": "1 Cr at 1.65 Å, 1 Ag at 2.36 Å (Cr–O–Ag 120°) and 2 K at 2.71 and 2.77 Å"}, "shortest_distances_of_other_pairs_Å": {"Ag–Cr": 2.94, "Ag–Ag": 3.34, "K–Cr": 3.4, "K–Ag": 3.59, "K–K": 3.99}, "lowest_mixture_of_other_formulas": [{"formula": "K3AgCr2O8", "space_group": "P-3m1", "share_of_atoms": 0.667, "formation_energy_eV_per_atom": -1.907, "structure_is_from": "Alexandria"}, {"formula": "Ag2CrO4", "space_group": "Pnma", "share_of_atoms": 0.333, "formation_energy_eV_per_atom": -1.17, "structure_is_from": "the Materials Project"}], "energy_above_that_mixture_meV_per_atom": 41}, "notes_on_the_results": {"notes": ["Through its 4 O, Ag shares corners with 4 Cr. Through its 4 O, Cr shares corners with 4 Ag. That count leaves out K.", "No moments survive from a start with parallel spins.", "The band gap is indirect, from a point near k = (0, 0.23, 0.5) to the zone-boundary point k = (0.5, 0, −0.5). The least direct gap lies at a point near k = (0.18, 0, −0.51). Here k is in the reciprocal axes of the conventional cell."]}, "run_times": {"relaxation_and_ground_state": ["The learned potential PET-OMat, first guess at the structure, which DFT may not use (14 atoms): 13 s on 4 vCPUs (AMD EPYC).", "r²SCAN single point, 2 runs (14 atoms): 18 s (160 k-points) and 19 s (40 k-points, spin-polarised) on 4 vCPUs (Intel Xeon).", "r²SCAN relaxation (14 atoms, 40 k-points, 9 steps): 11 s on 16 vCPUs (Intel Xeon).", "r²SCAN single point with band energies (14 atoms, 48 k-points, bands at 102 k-points): 13 s on 16 vCPUs (Intel Xeon).", "r²SCAN single point with band energies, 2 runs (14 atoms, 48 k-points): 10 s (bands at 20 k-points) and 22 s (bands at 35 k-points) on 4 vCPUs (Intel Xeon).", "Together these used 12 vCPU-minutes."]}}